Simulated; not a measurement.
{"subject": "AlAs with C on 1.56% of the As sites (3.4×10²⁰ cm⁻³)", "series": ["Dopants on 1.56% of the As sites of AlAs (3.4×10²⁰ cm⁻³)", "C on As in AlAs"], "host": {"name": "AlAs", "space_group": "F-43m", "conventional_vectors_ang": {"a": [5.679, 0.0, 0.0], "b": [0.0, 0.0, 5.679], "c": [0.0, -5.679, 0.0]}, "about": "Its lattice was relaxed beforehand in our DFT code, with r²SCAN.", "conduction_edge_at": "X", "valence_edge_at": "Γ"}, "cell": {"about": "One neutral dopant in a periodic cell with the undoped lattice, so the dopants form an ordered array, all of them substitutional, with no pairs, clusters or compensating defects. It doesn't show whether so much can be dissolved, or how much of it would be active in a real sample. In particular, one neutral dopant can't form a negative DX centre by taking another's electron.", "formula": "Al64As63C", "nearest_dopants_apart_ang": 16.1, "vectors_ang": [[0.0, 11.357, 11.357], [11.357, 0.0, 11.357], [11.357, 11.357, 0.0]]}, "structure": {"method": "r²SCAN in VASP 6.6.1 (our patched build), on a k-mesh of 3×3×3, through Γ, with our own optimiser. PBEsol first relaxed 6 starts with no symmetry in a cell of 64 atoms: the dopant on its site, with its neighbours moved out or in, with a bond broken in either of two ways, and shaken. r²SCAN then relaxed the lowest few there, each with the symmetry that it nearly had, and the best once more with no symmetry and a bond stretched. The lowest, and up to three others that might be lower at this concentration, were then relaxed in this cell. A form with less symmetry is taken only if it's lower by about 0.03 eV. In r²SCAN, a dopant whose valence differs from the replaced atom's began with a moment, and unless one is given lost it, or was lower without it. A hybrid's own relaxation, which wasn't run, might trap a carrier that this leaves free.", "site": "As site, beside 4 Al", "point_group": "-43m", "keeps_the_site's_symmetry": true, "dopant's_move_ang": 0.0, "bonds_ang": ["Al 2.024", "Al 2.024", "Al 2.024", "Al 2.024"], "the_replaced_atom's_bonds_ang": ["Al 2.459", "Al 2.459", "Al 2.459", "Al 2.459"], "atoms_near_the_dopant_ang": ["C 0.000 0.000 0.000", "Al -1.169 1.169 1.169", "Al -1.169 -1.169 -1.169", "Al 1.169 1.169 -1.169", "Al 1.169 -1.169 1.169", "As 2.769 2.769 -0.018", "As -2.769 -2.769 -0.018", "As 2.769 -0.018 2.769", "As 0.018 -2.769 2.769", "As -2.769 -0.018 -2.769", "As 0.018 2.769 -2.769", "As -0.018 2.769 2.769", "As -2.769 0.018 2.769", "As -2.769 2.769 0.018", "As -0.018 -2.769 -2.769", "As 2.769 0.018 -2.769", "As 2.769 -2.769 0.018"]}, "lattice_strain": {"method": "r²SCAN in VASP 6.6.1 (our patched build): the doped cell's stress, less the undoped cell's and corrected for the plane waves' cutoff and the forces left on its atoms, over the host's stiffness. This is the strain that would free the cell, to first order, averaged over the dopant's orientations. It includes the free carriers' own effect. The bands below are at the undoped lattice, and the gap's further change is the undoped host's under this strain, in r²SCAN.", "known_error": "Against measured lattices, for 17 dopants in Si, Ge, diamond, GaAs, GaSb and two oxides, the median error in the strain over the dopants' density was 0.25 Å³, or 9%, with every sign right, which passed our check. In those oxides, Nb's in SrTiO₃ was 1% too large, and Sn's in In₂O₃ 37% too small. It has no layered host.", "mean_linear_strain_percent": -0.322, "linear_strain_over_the_dopants'_density_ang3": -9.42, "gap's_further_change_eV": -0.015}, "bands": {"method": "Each method is a self-consistent run in VASP 6.6.1 (our patched build) on the structure above, with a Gaussian smearing of 0.08 eV and no spin–orbit coupling. Our own script unfolds its orbitals by projecting them on the host's Bloch states. A doped cell's band edge is where most of the weight of the host's edge state has gone, so the dopant's own states may lie in the gap beyond it. Where the dopant splits degenerate states, an edge or valley is the mean of those that fold onto one k-point of the cell. Changes are from the same cell with no dopant, and an edge's own shift is against the mean potential at the cores of the host's atoms beyond the dopant's neighbours. A share on an atom is that of the weight within all the atoms' spheres. Carriers count as free where over half of their orbital (or 35%, if that gives a whole number of them) lies on the host's few states nearest the edge, or nearly all on its nearest dozen, and the edge itself holds some. Two filled orbitals that share one such state evenly count as one. The plane waves reach 430 eV, with the PAW files Al_GW, As_GW and C_GW. The undoped host's Fermi surface for that many carriers comes from fine k-meshes of its primitive cell, in the same method, at 0 K, and gives the rigid bands' values. The unfolded band's shift and slope at 4 pairs of k-points then give the values with the dopant, and those with the same carriers in a uniform background in its place. Those points lie away from the array's Bragg planes, on HSE06's surface for the nearest of 0.5, 1, 2 or 3 carriers in the cell. An ordered array also slows an orbital just by mixing in the host's states that it folds nearby, as a random alloy wouldn't. So the slope is divided by that which the same mixture of up to 14 of the nearest would have in the rigid bands. The Fermi level and the edges keep the array's repulsion between those states, except among nearly level ones, whose mean is taken. The optical mass is ne²/ε₀ωp², with ωp unscreened, so a measured plasma edge lies lower by about √ε∞. It has no enhancement by phonons. None of these functionals has the carriers' dynamical screening, which narrows a real doped crystal's gap, and only the hybrid has part of their exchange. The array folds host states near the valence edge onto each other, and the dopant's self-consistent potential mixes them. The scattering potential is the root-mean-square matrix element between those that first become nearly level, about 0.13 eV from the edge and 0.48 Å⁻¹ apart, times the cell's volume. Where a second band is nearly level at the same wavevector, the mean includes the element with it too, which may be zero by symmetry. In the Born approximation the rate of scattering between them goes as its square. It isn't a mobility, and says nothing of scattering between other states. It's left out where the dopant mixes them strongly with further levels.", "known_error": "The masses missed our check against measured plasma energies: for 10 pairs of host and dopant, HSE06's median error was 32%, and the meta-GGAs' 19 to 34%. In HSE06, Mo in In₂O₃ got no mass, and counts as a miss. P in Ge was within 1%, Sn in In₂O₃ about 10% too light, C in GaAs 45% too heavy, and Nb in SrTiO₃ 65% too light. Two labs' masses for Al in ZnO themselves differ by a factor of 1.8. The rise of the absorption edge, or of the Fermi level over the valence edge, missed our check: for 10 donors in oxides and GaN, HSE06's was always above the measured one, by a median of 0.24 eV, or 82%, and the meta-GGAs' by 0.23 to 0.29 eV. It had the right order in 39 of the 41 pairs of one lab's samples that differ by over 0.05 eV. The gap's narrowing by carriers missed our check: for Si in β-Ga₂O₃ and Zn in GaAs, HSE06 gave only about 12% of that inferred from measurements, and the meta-GGAs about 5%. In our tests on F in ZnO and Al in Si, a cutoff of 620 eV with finer grids moved the meta-GGAs' change of gap, Fermi level and mass by at most 1%. For Al in 54 atoms of Si, a finer k-mesh moved HSE06's by 3%, 1% and under 1%. The array's shape matters. For 147 dopants in two shapes of cell, scaled to one concentration, r²SCAN's change of gap differed by a median of 0.012 eV (28% of it), and for one in ten by over 0.04 eV, or more than its own size. Between two shapes of cell, for 120 donors and acceptors in r²SCAN, the dopant's effect on the Fermi level differed by a median of 0.006 eV (2% of its depth), and for one in ten by over 0.04 eV (9%). Its effect on the mass differed by under 4% of the mass for nine in ten.", "r²SCAN, a meta-GGA": {"k_mesh": "5×5×5, through Γ", "spin": "It was run without spin.", "outcome": "Each dopant gives 1 free hole to the host's valence band, or 3.4×10²⁰ cm⁻³.", "undoped_gap_eV": 1.808, "gap_change_eV": -0.015, "conduction_edge": {"shift_eV": 0.017, "weight_kept_percent": 99, "on_the_dopant_percent": 0.5, "split_between": [{"shift_eV": -0.001, "weight_percent": 66}, {"shift_eV": 0.055, "weight_percent": 33}]}, "valence_edge": {"shift_eV": 0.033, "weight_kept_percent": 99, "on_the_dopant_percent": 0.9}, "free_holes": {"with_the_dopant": {"fermi_level_below_the_valence_edge_eV": 0.085, "fermi_level_below_the_conduction_edge_eV": 1.877, "optical_mass_in_electron_masses": 0.537, "unscreened_plasma_energy_eV": 0.936}, "undoped_in_a_uniform_background": {"gap_change_eV": 0.012, "fermi_level_below_the_valence_edge_eV": 0.09, "optical_mass_in_electron_masses": 0.528, "unscreened_plasma_energy_eV": 0.944}, "undoped_with_rigid_bands": {"fermi_level_below_the_valence_edge_eV": 0.09, "optical_mass_in_electron_masses": 0.527, "unscreened_plasma_energy_eV": 0.945, "states_at_the_fermi_level_per_eV_cm3": 5.6e+21}, "rigid_bands'_change_with_spin_orbit_coupling": {"fermi_level's_depth_eV": 0.065, "optical_mass_percent": 25}}, "band_at_the_fermi_surface": {"slope_over_the_undoped_band's": 0.98, "at_each_pair_of_k_points": [0.98, 0.98, 0.98, 0.98], "with_only_the_seven_nearest_put_down_to_the_array": 0.98, "with_the_array's_own_slowing": 0.97, "weight_kept_percent": 97, "on_the_dopant_percent": 0.9, "mostly_in_its_shell": "p", "on_the_replaced_atom_when_undoped_percent": 1.3}, "scattering_potential_for_holes_eV_ang3": 6.0}, "TASK, a meta-GGA made for band gaps": {"k_mesh": "5×5×5, through Γ", "spin": "It was run without spin.", "outcome": "Each dopant gives 1 free hole to the host's valence band, or 3.4×10²⁰ cm⁻³.", "undoped_gap_eV": 2.451, "gap_change_eV": -0.019, "conduction_edge": {"shift_eV": 0.019, "weight_kept_percent": 99, "on_the_dopant_percent": 0.4, "split_between": [{"shift_eV": -0.004, "weight_percent": 66}, {"shift_eV": 0.064, "weight_percent": 33}]}, "valence_edge": {"shift_eV": 0.038, "weight_kept_percent": 99, "on_the_dopant_percent": 1.0}, "free_holes": {"with_the_dopant": {"fermi_level_below_the_valence_edge_eV": 0.085, "fermi_level_below_the_conduction_edge_eV": 2.517, "optical_mass_in_electron_masses": 0.538, "unscreened_plasma_energy_eV": 0.935}, "undoped_in_a_uniform_background": {"gap_change_eV": 0.014, "fermi_level_below_the_valence_edge_eV": 0.091, "optical_mass_in_electron_masses": 0.529, "unscreened_plasma_energy_eV": 0.943}, "undoped_with_rigid_bands": {"fermi_level_below_the_valence_edge_eV": 0.091, "optical_mass_in_electron_masses": 0.528, "unscreened_plasma_energy_eV": 0.944, "states_at_the_fermi_level_per_eV_cm3": 5.6e+21}}, "band_at_the_fermi_surface": {"slope_over_the_undoped_band's": 0.98, "at_each_pair_of_k_points": [0.98, 0.98, 0.98, 0.98], "with_only_the_seven_nearest_put_down_to_the_array": 0.98, "with_the_array's_own_slowing": 0.96, "weight_kept_percent": 97, "on_the_dopant_percent": 0.9, "mostly_in_its_shell": "p", "on_the_replaced_atom_when_undoped_percent": 1.3}, "scattering_potential_for_holes_eV_ang3": 6.0}, "LAK, a meta-GGA made for gaps and bonding": {"k_mesh": "5×5×5, through Γ", "spin": "It was run without spin.", "outcome": "Each dopant gives 1 free hole to the host's valence band, or 3.4×10²⁰ cm⁻³.", "undoped_gap_eV": 2.168, "gap_change_eV": -0.016, "conduction_edge": {"shift_eV": 0.021, "weight_kept_percent": 99, "on_the_dopant_percent": 0.4, "split_between": [{"shift_eV": 0.005, "weight_percent": 66}, {"shift_eV": 0.053, "weight_percent": 33}]}, "valence_edge": {"shift_eV": 0.037, "weight_kept_percent": 99, "on_the_dopant_percent": 1.0}, "free_holes": {"with_the_dopant": {"fermi_level_below_the_valence_edge_eV": 0.086, "fermi_level_below_the_conduction_edge_eV": 2.238, "optical_mass_in_electron_masses": 0.552, "unscreened_plasma_energy_eV": 0.923}, "undoped_in_a_uniform_background": {"gap_change_eV": 0.011, "fermi_level_below_the_valence_edge_eV": 0.092, "optical_mass_in_electron_masses": 0.542, "unscreened_plasma_energy_eV": 0.931}, "undoped_with_rigid_bands": {"fermi_level_below_the_valence_edge_eV": 0.092, "optical_mass_in_electron_masses": 0.541, "unscreened_plasma_energy_eV": 0.932, "states_at_the_fermi_level_per_eV_cm3": 5.5e+21}}, "band_at_the_fermi_surface": {"slope_over_the_undoped_band's": 0.98, "at_each_pair_of_k_points": [0.98, 0.98, 0.98, 0.98], "with_only_the_seven_nearest_put_down_to_the_array": 0.98, "with_the_array's_own_slowing": 0.97, "weight_kept_percent": 97, "on_the_dopant_percent": 0.9, "mostly_in_its_shell": "p", "on_the_replaced_atom_when_undoped_percent": 1.3}, "scattering_potential_for_holes_eV_ang3": 7.0}, "no_result": {"HSE06": "It wasn't run in this cell."}, "agreement": "The methods agree on the number of free carriers. At the undoped lattice the gap narrows in r²SCAN, TASK and LAK. Against the rigid bands', the optical mass changes by no more than 8% in r²SCAN, TASK and LAK."}, "run_times": ["PBEsol relaxation of a doped cell in VASP, 6 runs (64 atoms): 295 to 605 s each on 8 vCPUs (AMD EPYC, Intel Xeon).", "r²SCAN relaxation of a doped cell in VASP, 3 runs (64 to 128 atoms): 390 to 1,720 s each on 32 vCPUs (AMD EPYC).", "r²SCAN bands of the doped cell in VASP (128 atoms): 3,824 s on 32 vCPUs (AMD EPYC).", "r²SCAN stress of the doped cell in VASP (128 atoms): 7,630 s on 32 vCPUs (Intel Xeon).", "r²SCAN stress of the undoped cell in VASP (128 atoms): 3,022 s on 32 vCPUs (Intel Xeon).", "r²SCAN bands of the undoped cell in VASP (128 atoms): 2,067 s on 32 vCPUs (Intel Xeon).", "r²SCAN bands of the undoped cell with carriers in a uniform background in VASP (128 atoms): 2,516 s on 32 vCPUs (AMD EPYC).", "TASK bands of the doped cell in VASP (128 atoms): 3,875 s on 32 vCPUs (AMD EPYC).", "TASK bands of the undoped cell in VASP (128 atoms): 2,551 s on 32 vCPUs (AMD EPYC).", "TASK bands of the undoped cell with carriers in a uniform background in VASP (128 atoms): 2,399 s on 32 vCPUs (AMD EPYC).", "LAK bands of the doped cell in VASP (128 atoms): 3,101 s on 32 vCPUs (Intel Xeon).", "LAK bands of the undoped cell in VASP (128 atoms): 3,020 s on 32 vCPUs (AMD EPYC).", "LAK bands of the undoped cell with carriers in a uniform background in VASP (128 atoms): 3,837 s on 32 vCPUs (AMD EPYC)."]}